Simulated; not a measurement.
{"formula": "LiCaPb", "space_group": "P-6m2", "property": "relaxed structure and formation energy", "method": {"name": "r²SCAN", "program": "our DFT code", "known_error": "On alloys and other crystals with few anions or none in our tests, it missed measured formation enthalpies by 0.05 eV per atom and volumes by 1.5% on average. Its competing phases and elements may have used one too. Put on one zero, their energies agreed within 0.13 meV per atom in nine of ten, but about one magnetic run in fifty ended in another state."}, "notes": ["The values with spin–orbit coupling rest on a further run, with no atom moved. All the others leave it out. In our tests on six compounds, our DFT code and VASP differed by 0.01 eV per atom on average in the coupling's effect on the formation energy.", "The hull is built from a list of measured and predicted phases of these elements, in the same method. Most of those were relaxed by a learned potential and then loosely by DFT, which in a few left the potential's cell as it was.", "Without spin–orbit coupling, which lowers free atoms of Tl, Pb, Bi and Po, the cohesive energy is too high.", "The states at the Fermi level are averaged over about 0.1 eV.", "A label such as Li1 counts that element's sites, in the structure's order.", "The formation energy is relative to bcc Li, fcc Ca and fcc Pb.", "Our list of phases has no other structure of this formula, so none was compared."], "structure": {"cell": {"a": 4.946, "c": 10.957}, "sites": [["Li", "1a", 0, 0, 0], ["Li", "2h", "1/3", "2/3", 0.3039], ["Ca", "1f", "2/3", "1/3", 0.5], ["Ca", "2i", "2/3", "1/3", 0.1662], ["Pb", "1c", "1/3", "2/3", 0], ["Pb", "2g", 0, 0, 0.3478]], "relaxed_in": "r²SCAN", "before_relaxation": {"source": "a measured one from the Crystallography Open Database", "space_group": "P-6m2", "cell": {"a": 4.933, "c": 10.99}, "sites": [["Li", "1a", 0, 0, 0], ["Li", "2h", "1/3", "2/3", 0.292], ["Ca", "1f", "2/3", "1/3", 0.5], ["Ca", "2i", "2/3", "1/3", 0.1658], ["Pb", "1c", "1/3", "2/3", 0], ["Pb", "2g", 0, 0, 0.3467]]}}, "values": {"formation_energy_eV_per_atom": -0.597, "energy_above_hull_meV_per_atom": 0, "cohesive_energy_eV_per_atom": 2.76, "band_gap_eV": 0.0, "states_at_fermi_level_per_eV_per_atom": 0.33, "unenhanced_sommerfeld_coefficient_mJ_per_K2_per_mol_of_atoms": 0.77, "density_g_per_cm3": 5.45, "volume_Å3_per_atom": 25.8, "magnetic_order": "none", "formation_energy_with_spin_orbit_eV_per_atom": -0.625, "band_gap_with_spin_orbit_eV": 0.0, "states_at_fermi_level_with_spin_orbit_per_eV_per_atom": 0.31, "dimensions_of_bonding": 3, "is_polar": false, "nearest_neighbours_Å": {"Li–Pb": 2.86, "Li–Ca": 3.23, "Ca–Pb": 3.31}, "neighbours": {"Li1": "3 Pb at 2.86 Å and 6 Ca at 3.39 Å", "Li2": "4 Pb (3 at 2.90 and 1 at 3.33 Å) and 6 Ca (3 at 3.23 and 3 at 3.57 Å)", "Ca1": "6 Pb at 3.31 Å, 6 Li at 3.57 Å and 2 Ca at 3.66 Å", "Ca2": "6 Li (3 at 3.23 and 3 at 3.39 Å), 6 Pb (3 at 3.39 and 3 at 3.48 Å) and 2 Ca at 3.64 and 3.66 Å", "Pb1": "5 Li (3 at 2.86 and 2 at 3.33 Å) and 6 Ca at 3.39 Å", "Pb2": "3 Li at 2.90 Å, 6 Ca (3 at 3.31 and 3 at 3.48 Å) and 1 Pb at 3.34 Å"}, "lowest_mixture_of_other_formulas": [{"formula": "Li2CaPb", "space_group": "Fm-3m", "share_of_atoms": 0.533, "formation_energy_eV_per_atom": -0.524, "structure_is_from": "the Materials Project"}, {"formula": "LiCa3Pb3", "space_group": "C2/m", "share_of_atoms": 0.467, "formation_energy_eV_per_atom": -0.632, "structure_is_from": "Alexandria"}], "energy_above_that_mixture_meV_per_atom": -23}, "measured": ["Measured at an unlisted temperature: a = 4.933 Å and c = 10.990 Å (Zeitschrift für Kristallographie - New Crystal Structures 216, 173, 2001; COD 8100978). The relaxed volume is 0.2% larger. In the measured cell, the relaxed fractional coordinates put every atom within 0.14 Å of its measured place.", "Measured: volume 25.73 Å³/atom (293 K, diffraction)."], "repeats": [{"of": "relaxation and ground state", "report": ["VASP relaxed LiCaPb again in r²SCAN, from our DFT code's structure but with its own starting spins, with VASP's own PAW files and energies of the elements. Our DFT code's values are in brackets.", "It has space group P-6m2, with a = 4.943 Å (4.946 Å), c = 10.951 Å (10.957 Å), and no atom shifted by more than 0.029 Å within the cell.", "Formation energy: −0.598 eV per atom (−0.597).", "Volume: 25.75 Å³ per atom (25.80).", "Gap: 0.00 eV (0.00)."], "run_times": {"this_calculation": ["The learned potential PET-OMat, finite-difference Hessian to precondition DFT's relaxation (9 atoms): 14 s on 4 vCPUs (AMD EPYC)."]}}], "notes_on_the_results": {"notes": ["DFT reaches this structure both by itself and after a learned potential has taken the relaxation's first steps. No distortion of lower symmetry was looked for, except any that an order of spins or orbitals brings, so the crystal may be unstable against one.", "The relaxed crystal is itself among the listed phases, one from the Materials Project, and the Materials Project or the COD lists a sample in its space group.", "No moments survive from a start with parallel spins."]}, "run_times": {"relaxation_and_ground_state": ["Our DFT code, r²SCAN single point, 5 runs (9 atoms): from 9 s (75 k-points, spin-polarised) to 22 s (500 k-points) on 4 vCPUs (AMD EPYC), summing to 70 s.", "Our DFT code, r²SCAN relaxation (9 atoms, 256 k-points, 5 steps): 12 s on 16 vCPUs (AMD EPYC).", "Our DFT code, r²SCAN relaxation (9 atoms, 108 k-points, 4 steps): 10 s on 4 vCPUs (AMD EPYC).", "Our DFT code, r²SCAN single point with band energies (9 atoms, 256 k-points, bands at 104 k-points): 14 s on 16 vCPUs (AMD EPYC).", "Our DFT code, r²SCAN single point with density of states (9 atoms, 108 k-points, 864-point k-mesh for the density of states): 23 s on 4 vCPUs (AMD EPYC).", "Our DFT code, r²SCAN+SOC single point with density of states (9 atoms, 108 k-points, 864-point k-mesh for the density of states): 25 s on 16 vCPUs (AMD EPYC).", "Together these used 20 vCPU-minutes."]}}